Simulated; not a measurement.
{"formula": "Fe2SiO4", "space_group": "Pmc2_1", "property": "the elastic constants, and the bulk, shear and Young's moduli", "method": {"name": "small strains, starting from the crystal as relaxed in vdW-DF-cx", "program": "VASP 6.6.1", "run_in": "vdW-DF-cx", "as_run": ["VASP strained the relaxed crystal, in vdW-DF-cx."], "in_general": "The cell is strained slightly along each independent direction, its atoms are relaxed, and the elastic constants are read from the stresses, in the ground state's own method and magnetic order. The moduli are Hill's means for a dense polycrystal at 0 K. They say how a perfect crystal gives at first, and nothing of when it yields or breaks. Our DFT code, VASP or ABINIT gives the forces and stresses, and our own scripts fit the constants to them. Outside our DFT code they also relax the atoms, and they correct VASP's stress for its cutoff.", "caveats": ["The ground state's runs didn't search the filling of the open d or f shell, so a state of lower energy, perhaps with a gap, may have been missed."]}, "notes": ["VASP strained the relaxed crystal, in vdW-DF-cx."], "structure": {"cell": {"a": 5.807, "b": 4.962, "c": 10.208}, "sites": [["Fe", "2a", 0, 0.2308, 0], ["Fe", "2b", 0.5, 0.2655, 0.4573], ["Fe", "4c", 0.2194, 0.2416, 0.7245], ["Si", "2a", 0, 0.3297, 0.3259], ["Si", "2b", 0.5, 0.1815, 0.138], ["O", "2a", 0, 0.0039, 0.3311], ["O", "2a", 0, 0.4371, 0.1719], ["O", "2b", 0.5, 0.0422, 0.2857], ["O", "2b", 0.5, 0.4891, 0.6371], ["O", "4c", 0.2233, 0.4799, 0.3949], ["O", "4c", 0.2789, 0.0282, 0.0646]], "relaxed_in": "vdW-DF-cx", "starting_structure": "a measured one from the Crystallography Open Database"}, "values": {"bulk_modulus_in_GPa": null, "shear_modulus_in_GPa": null, "Young's_modulus_in_GPa": null}, "notes_on_the_results": {"notes": ["Stiffness: no result. A strained cell's calculation didn't finish."]}, "run_times": {"this_calculation": ["The learned potential PET-OMat, finite-difference Hessian to precondition DFT's relaxation (28 atoms): 17 s on 4 vCPUs (AMD EPYC).", "VASP, vdW-DF-cx relaxation in a fixed cell for the elastic constants, unfinished (28 atoms, 720 k-points, spin-polarised): 10 h on 32 vCPUs (Intel Xeon).", "Together these used 320 vCPU-hours."]}}